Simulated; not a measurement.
{"formula": "CsHSO4", "space_group": "P2_1/c", "property": "electronic permittivity and Born charges", "method": {"name": "HSE06 perturbation theory, with the ions held, on the structure from r²SCAN", "program": "dft", "known_error": "In our tests of HSE06 on 19 crystals without moments, the electronic permittivity was typically 2% from the measured one, and at worst 35% too low, but no tested crystal was molecular or hydrogen-bonded."}, "notes": ["The indices and the reflectance, at normal incidence, hold well below the gap and above the vibrations, and the polarisability is by Clausius and Mossotti's relation. A single permittivity is a mean over directions, and the single index and the reflectance follow from the mean electronic permittivity. The principal indices are listed lowest first, and the birefringence is their spread.", "Tensors have x along a and y in the plane of a and b, and a Born tensor is that of the atom at its site's listed position, with a row for each direction of the field. An element's sites are numbered in the structure's order.", "The structure's stability wasn't tested in HSE06.", "The remaining notes are on the crystal's structure and ground state.", "The gap in r²SCAN is typically 20 to 30% too narrow, by our tests."], "values": {"electronic_permittivity": 2.23, "refractive_index": 1.49, "principal_refractive_indices": [1.483, 1.484, 1.516], "birefringence": 0.033, "reflectance_below_the_gap": 0.039, "electronic_polarisability_Å3_per_formula_unit": 7.99, "electronic_permittivity_tensor": [[2.21, 0, 0.03], [0, 2.2, 0], [0.03, 0, 2.29]], "born_charges_e": [{"site": "Cs", "mean": 1.35, "tensor": [[1.32, 0, -0.01], [0, 1.33, -0.01], [-0.04, -0.02, 1.4]]}, {"site": "H", "mean": 0.79, "tensor": [[0.53, 0.1, 0.62], [0.15, 0.48, 0.76], [0.33, 0.34, 1.36]]}, {"site": "S", "mean": 3.38, "tensor": [[3.4, -0.1, -0.14], [-0.11, 3.42, 0.03], [0.26, 0.01, 3.31]]}, {"site": "O1", "mean": -1.31, "tensor": [[-0.99, 0.05, -0.32], [0.04, -0.95, -0.02], [-0.35, 0.04, -1.98]]}, {"site": "O2", "mean": -1.32, "tensor": [[-1.62, 0.06, 0.58], [0.03, -1.03, -0.02], [0.44, -0.06, -1.32]]}, {"site": "O3", "mean": -1.4, "tensor": [[-1.22, 0.52, -0.38], [0.6, -1.62, 0.49], [-0.3, 0.3, -1.35]]}, {"site": "O4", "mean": -1.5, "tensor": [[-1.43, 0.54, -0.35], [0.66, -1.64, 0.41], [-0.33, 0.28, -1.43]]}]}, "structure": {"cell": {"a": 8.195, "b": 5.792, "c": 11.084, "beta": 119.07}, "sites": [["Cs", "4e", 0.2143, 0.2417, 0.3464], ["H", "4e", 0.5335, 0.0096, 0.7832], ["S", "4e", 0.2555, 0.7336, 0.1019], ["O", "4e", 0.1083, 0.7376, 0.96], ["O", "4e", 0.1965, 0.7463, 0.206], ["O", "4e", 0.3717, 0.5388, 0.6167], ["O", "4e", 0.3869, 0.5397, 0.1292]], "relaxed_in": "r²SCAN", "starting_structure": "a measured one from the Crystallography Open Database"}, "ground_state": {"method": "r²SCAN", "program": "dft", "energy_above_hull_meV_per_atom": 0, "magnetic_order": "none"}, "run_times": {"this_property": ["HSE06 single point (28 atoms, 9 k-points): 23 s on 16 vCPUs (Intel Xeon).", "HSE06 DFPT permittivity and Born charges with their ground state (28 atoms, 9 k-points, further k-points of its own for the field's response): 79 s on 16 vCPUs (Intel Xeon).", "Together these used 27 vCPU-minutes."]}}